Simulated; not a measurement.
{"formula": "Tb2SnI2", "space_group": "R-3m", "property": "band gap", "method": {"name": "HSE06, without phonons or spin–orbit coupling", "program": "our DFT code", "known_error": "We have no test on a narrow gap among heavy atoms with 4f electrons in the core, and in our tests on 56 compounds of Tl, Pb or Bi, HSE06 without spin–orbit coupling missed the measured gap by 0.5 eV on average, and was usually too wide."}, "notes": ["Real 4f levels can lie within the gap, and absorb light below it.", "Coordinates of k are in the reciprocal axes of the conventional cell.", "The remaining notes are on the crystal's structure and ground state.", "Tb is calculated as trivalent, with its 4f electrons held in the core, so their moment and levels are left out. Its PAW file is pslibrary's, regenerated with an added f projector that was set by agreement with VASP.", "The ground state's values with spin–orbit coupling are our DFT code's without it, plus the changes that VASP finds in r²SCAN, since our DFT code can't add it with our PAW files that hold 4f electrons in the core."], "caution": "Some of these results are doubtful; see the notes after them.", "structure": {"cell": {"a": 4.362, "c": 31.856}, "sites": [["Tb", "6c", 0, 0, 0.3865], ["Sn", "3a", 0, 0, 0], ["I", "6c", 0, 0, 0.2197]], "relaxed_in": "r²SCAN+rVV10", "starting_structure": "a calculated one, made by putting other elements into a structure from the Materials Project or the Crystallography Open Database and relaxing it with the learned potential PET-OMat"}, "values": {"band_gap_eV": 0.22, "gap_type": "indirect", "valence_top_at": "Γ", "conduction_bottom_at": "zone-boundary point k = (0.5, 0, 0.5)", "least_direct_gap_eV": 0.75, "least_direct_gap_at": "zone-boundary point k = (0.5, 0, 0.5)", "band_gap_with_spin_orbit_eV": null}, "ground_state": {"method": "r²SCAN+rVV10", "program": "our DFT code", "energy_above_hull_meV_per_atom": 0, "band_gap_eV": 0.08, "band_gap_with_spin_orbit_eV": 0.0, "magnetic_order_without_4f_moments": "none"}, "repeats": [{"of": "relaxation and ground state", "report": ["Where the record gives no value, any figure that this repeat has for it isn't a value either.", "VASP relaxed Tb₂SnI₂ again in r²SCAN+rVV10, from our DFT code's structure but with its own starting spins, with VASP's own PAW files and energies of the elements. Our DFT code's values are in brackets.", "It has space group R-3m, with a = 4.370 Å (4.362 Å), c = 31.934 Å (31.856 Å), and no atom shifted by more than 0.007 Å within the cell.", "Formation energy: −1.317 eV per atom (−1.321).", "Volume: 35.21 Å³ per atom (34.99).", "Gap in HSE06: 0.23 eV (0.22).", "Gap in r²SCAN+rVV10: 0.11 eV (0.08).", "For the gap, VASP ran HSE06 on a coarse k-mesh. Its gap is corrected by the change in our DFT code's from that mesh to the ground state's, which is −0.02 eV.", "VASP holds the 4f electrons of Tb in the core too. The f projector that our DFT code uses there was set by agreement with VASP, so this repeat isn't wholly independent."], "run_times": {"this_calculation": ["The learned potential PET-OMat, finite-difference Hessian to precondition DFT's relaxation, 2 runs (5 atoms): 10 to 11 s each on 4 vCPUs (AMD EPYC).", "Our DFT code, HSE06 single point with band energies (5 atoms, 16 k-points, bands at 2 k-points): 22 s on 16 vCPUs (Intel Xeon)."]}}], "notes_on_the_results": {"notes": ["The gap with spin–orbit coupling isn't calculated, since our PAW files with 4f electrons in the core are only scalar-relativistic. The change that VASP finds in the ground state's gap can't stand in for it, since that gap is closed or may be inverted.", "Spin–orbit coupling, which is left out, may narrow this gap, or close or invert one so narrow."]}, "run_times": {"this_property": ["Our DFT code, HSE06 single point with band energies, 2 runs (5 atoms, 100 k-points): 81 s (bands at 2 k-points) and 91 s (bands at 6 k-points) on 16 vCPUs (Intel Xeon)."]}}